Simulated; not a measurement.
{"formula": "Ag10Si4O13", "space_group": "P-1", "property": "point defect", "of": {"defect": "B on Si's site", "site": ["Si", "2i", 0.2159, 0.577, 0.7451]}, "method": {"name": "r²SCAN supercell at one k-point, searched from several starting structures in PBEsol, corrected for its size, and set against HSE06's band edges", "program": "VASP 6.6.1, with our DFT code for the band edges and the permittivity, and pydefect 0.10.1 for the correction", "known_error": "Twenty-four acceptors' levels were 0.26 eV from measured ones on average, and mostly too deep, and localised holes were up to 0.8 eV too deep; formation energies were 0.5 eV off for Schottky and Frenkel pairs, nearly all in halides, and a like calculation of neutral oxygen vacancies was 0.8 eV off."}, "notes": ["Only the nearest neighbours are listed, so longer bonds may be left out.", "The remaining notes are on the crystal's structure and ground state.", "r²SCAN puts Cu's and Ag's filled d levels too high, so such a compound's gap is typically 0.8 to 1.5 eV too narrow, and can close."], "caution": "Some of these results are doubtful; see the notes after them.", "values": {"host_band_gap_eV": 1.63, "stable_charges": [0, -1], "further_charges_may_be_stable": true, "transition_levels": [{"charges": "0/-1", "above_valence_band_eV": 0.77, "below_conduction_band_eV": 0.86, "kind": "hole localised at the defect"}], "formation_energy_with_fermi_level_at_valence_band_top_eV": {"+1": 1.44, "0": 0.62, "-1": 1.39}, "formation_energy_with_fermi_level_in_mid_gap_eV": 0.57, "growth_for_these_energies": {"chemical_potentials_from_elements_at_0_K_eV": {"B": -5.88, "Si": -8.23}, "in_equilibrium_with": ["the phases into which the crystal would decompose, in its place", "solid SiO₂ from the Materials Project", "solid Ag₄SiO₄ from the Materials Project", "solid Ag₃O from the Materials Project", "solid Ag₃B₅O₉ from the Materials Project"]}, "unpaired_electrons": {"0": 1, "-1": 0}}, "structure": {"cell": {"a": 7.996, "b": 9.211, "c": 11.367, "alpha": 112.49, "beta": 98.25, "gamma": 101.56}, "sites": [["Ag", "2i", 0.0114, 0.1968, 0.076], ["Ag", "2i", 0.1231, 0.5983, 0.1341], ["Ag", "2i", 0.1678, 0.7192, 0.4202], ["Ag", "2i", 0.1539, 0.4058, 0.4205], ["Ag", "2i", 0.2131, 0.1654, 0.5626], ["Ag", "2i", 0.3208, 0.3695, 0.9295], ["Ag", "2i", 0.3049, 0.0693, 0.0606], ["Ag", "2i", 0.3836, 0.7673, 0.0431], ["Ag", "2i", 0.4269, 0.8691, 0.3282], ["Ag", "2i", 0.4297, 0.267, 0.4076], ["Si", "2i", 0.0716, 0.966, 0.2499], ["Si", "2i", 0.2159, 0.577, 0.7451], ["Si", "2i", 0.2637, 0.9106, 0.7344], ["Si", "2i", 0.4464, 0.5118, 0.2511], ["O", "2i", 0.0158, 0.791, 0.1226], ["O", "2i", 0.1093, -0.005, 0.7082], ["O", "2i", 0.1154, 0.4093, 0.6166], ["O", "2i", 0.1572, 0.7287, 0.7216], ["O", "2i", 0.1691, 0.5797, 0.8793], ["O", "2i", 0.1768, 0.1185, 0.2231], ["O", "2i", 0.1893, 0.9588, 0.376], ["O", "2i", 0.2745, 0.4215, 0.1271], ["O", "2i", 0.3675, 0.8872, 0.6208], ["O", "2i", 0.3894, 0.5578, 0.3892], ["O", "2i", 0.3914, 0.0143, 0.8809], ["O", "2i", 0.4311, 0.6176, 0.7606], ["O", "2i", 0.4318, 0.3268, 0.7556]], "relaxed_in": "r²SCAN", "starting_structure": "a measured one from the Crystallography Open Database"}, "ground_state": {"method": "r²SCAN", "program": "our DFT code", "energy_above_hull_meV_per_atom": 23, "magnetic_order": "none"}, "notes_on_the_results": {"notes": ["Charges from +1 to −1 were calculated, in a supercell of 108 atoms whose images lie 10.9 Å apart. There, at one mean-value k-point, away from Γ, VASP relaxed eleven defect structures with PBEsol, and then, with r²SCAN, the best at each charge that the defect held. A relaxation stops, often at its first step in the second functional, once it is predicted to gain under 4 meV more in the first or 8 meV in the second, and that gain is counted. One that runs out of steps may have up to 50 meV left. The size correction (after Kumagai and Oba) uses a static permittivity of 9.8 to 15.2 by axis. Of three sites it is on the one that is lowest at a charge of −1, by 0.14 and 0.26 eV in PBEsol. Its other charges were started only there, and on another site its levels may differ. Of the four sites that Si has, only three were calculated.", "Aligned by the mean electrostatic potential, HSE06's valence-band top lies 0.77 eV below r²SCAN's, and its conduction-band bottom 0.21 eV above r²SCAN's, whose gap is 0.65 eV with the supercell's settings. Unless it is said below, a deep level stays put while those edges move, so its depth changes by that edge's shift.", "At the level (0/−1) the hole is localised on and around one Ag (one with 3 O neighbours). Its energy is taken from the orbital that it empties, in the distorted cell with that orbital filled, since r²SCAN would spread it out, and moves with the valence-band top from r²SCAN to HSE06. In our tests holes that spread this far over their neighbours came out 0.2 to 0.3 eV too deep in a cell of the usual size. It isn't known whether the defect can turn positive, since no starting structure put a second hole into the first one's distortion.", "At a charge of −1, it has 4 O at 1.45 to 1.57 Å, where Si had 4 O at 1.61 to 1.66 Å. At a charge of 0 the defect has the localised hole. 41% of its orbital is on one Ag, with 17% on another Ag nearby. The first Ag's 3 bonds to O, of 2.31 to 2.39 Å, shorten by between 0.09 and 0.18 Å. At another Ag, the angle between its two bonds opens from 140° to 160°.", "By these energies the crystal can't form from O₂ at 1000 K and 1 bar (−1.10 eV for O), so, of the growths that its competing phases allow, the one that needs the least of that gas is taken, whether or not it is the best. These energies put the crystal 23 meV per atom above its competing phases of other formulas, which is within the functional's error, so it is taken as level with them, which narrows the chemical potentials' range or fixes them.", "The following capture's numbers are only for information, and aren't settled, since the carrier is loosely trapped, and in GaN such a one's emission came out 0.8 eV too low. At a charge of 0 the defect can capture an electron from the conduction-band bottom, which frees 0.86 eV. The atoms then move, by 6.2 amu^½ Å in mass-weighted distance, and give 0.45 eV to phonons, so the emission peaks at 0.41 eV. Of that relaxation, 0.18 eV is the correction for the cell's size, mostly for the ions' polarisation beyond it. The motion and its forces are only those within the cell. By the forces that set off that motion, the phonons' mean energy is 57 meV, and so the Huang–Rhys factor is 8.0. That makes the band 0.38 eV wide at half its height in the cold, and 0.42 eV at 300 K. The two states' parabolas cross 0.09 eV up, which is the classical barrier to capture without light. Any error in HSE06's gap passes into these energies.", "By this method a hole also traps itself in the perfect crystal, by 0.35 eV, so no more than the rest of its depth binds it to the defect.", "With the Fermi level less than 0.24 eV below the conduction-band bottom its energy is below zero, so it would form until it had pushed the Fermi level back.", "The remaining notes are on the crystal's structure and ground state.", "The crystal's relaxation moved far from the starting structure."]}, "run_times": {"this_property": ["Our DFT code, r²SCAN single point (54 atoms, 18 k-points): 15 s on 16 vCPUs (AMD EPYC).", "Our DFT code, HSE06 single point with band energies (54 atoms, 12 k-points, bands at 1 k-point): 7.5 min on 32 vCPUs (AMD EPYC).", "Our DFT code, r²SCAN single point with band energies (54 atoms, 36 k-points, bands at 4 k-points): 28 s on 16 vCPUs (AMD EPYC).", "Our DFT code, r²SCAN DFPT Γ-point phonons, permittivity and Born charges with their ground state (54 atoms, 60 k-points, further k-points of its own for the field's response): 61 min on 16 vCPUs (AMD EPYC).", "pydefect, finite-size charge corrections, 15 runs: 2 to 3 s each on 4 vCPUs (Intel Xeon), summing to 34 s.", "Its runs, timed or not, include those on the perfect crystal, and any on an element, but not those behind its hull of competing phases."]}}